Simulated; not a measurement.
{"property": "hyperfine couplings of a paramagnetic defect, as ESR and ENDOR would see them", "host": "orthorhombic Si₂N₂O", "formula": "Si2N2O", "defect": "Sb on a site of Si", "symbol": "Sb_Si", "charge": 0, "spin_S": "1/2", "method": "Every coupling is calculated by DFT, and not measured, in the plane-wave PAW program VASP 6.6.1 (a patched build), with the tensors as in Szász, Hornos, Marsman and Gali (Phys. Rev. B 88, 075202). Each is under its method's name: the screened hybrid HSE06; DD-PBE0, an unscreened hybrid with a share of 1/ε∞ = 0.311 of exact exchange (with ε∞ from r²SCAN in our DFT code); the meta-GGA r²SCAN; or the GGA PBEsol. With less exact exchange a trapped carrier tends to spread further. The cell has 160 sites, on r²SCAN's lattice from our DFT code, with the Γ point alone, a cutoff of 400 eV and the PAW files N, O, Sb_d_GW and Si_GW. The starting structure and the spin came from an earlier search over sites, shapes and spins, in r²SCAN and HSE06 in our DFT code. HSE06 relaxed it at that spin, aiming at forces under 0.05 eV/Å. Each method was then made self-consistent at that one structure and spin, from HSE06's orbitals. The contact term includes VASP's perturbative term for the core's polarisation at N and O, which VASP finds with a GGA's potential in every method. It leaves out the frozen core's polarisation at Sb and Si. The calculation is scalar-relativistic, with no spin–orbit coupling, and so has no g shift and no orbital term. It has no vibrations either. Nuclear spins, moments and abundances are from EasySpin's table, after Stone (IAEA INDC(NDS)-0658 and 0650).", "lab_check": "For nuclei other than transition-metal guests' own, the method passed its check against 73 measured couplings of 45 centres: HSE06's median error in a coupling's size was 7%, with 65 within 30%. DD-PBE0's was 7%, r²SCAN's 10% and PBEsol's 19%. HSE06's median error in 16 measured quadrupole couplings' sizes was 8%, and 58 of 71 centres had the point group of their source's model. Signs weren't checked, and many of the measured values were read from abstracts or from others' tables. Another 8 measured centres have no finished calculation.", "known_error": "In tests in HSE06 on a few centres, the largest coupling of the atom with the most spin changed by up to 7% in a cell twice as large (5 centres, in SiC, AlN, Si₃N₄ and HfO₂), by up to 3% with a higher cutoff and finer grids (9 centres), and by under 1% when relaxed further (10). In the first two of those tests, weaker couplings changed by up to 11% and 6%. All of those were at the Γ point. For five more centres in smaller cells of InGaZnO₄, In₂O₃ and ZnO, three of them at a mean-value point, the higher cutoff and finer grids changed none by over 4%. In narrower gaps the spin reaches further, and the errors are larger: for Se⁺ in Si, in PBEsol, 512 sites on a mesh changed the nearest Si's coupling by about 20%, and a weaker one by over a factor of two. Each PAW file was tested on a few small radicals or free ions, against all-electron X2C in PySCF in the same functional, with the coupling's operator by our own code. Each isotope below has VASP's error in a for the worst test with s-like spin, and for the worst with pure p or d spin, whose a comes from polarisation alone, where there was such a test. Those errors are percentages of the all-electron HSE06 value, and a positive one lies on the side away from zero. With p or d spin, much of r²SCAN's and PBEsol's difference from HSE06 in a is this error in the core's treatment, so b and the atoms' spins compare the functionals more fairly. The field gradients weren't tested in that way. Quadrupole couplings of B, Zn, Ga, Ge and In may be somewhat off. Searching 47 defects again, with three times the random moves, found a state that was over 0.1 eV lower at 5 of their 154 stable charges (3%), all in oxides.", "definitions": "Couplings are for H = S·A·I, with the state's whole spin S, and include the sign of the isotope's magnetic moment. The isotropic part a is the contact term. The axial part b is half of the dipolar principal value of largest size, so an axial tensor has a + 2b along its axis and a − b across it. At g = 2, 28.0 MHz splits a line by 1 mT. Vzz is the electric field gradient's principal value of largest size, and η is |Vxx − Vyy|/|Vzz|. In the methods other than HSE06, b and Vzz are from the principal values whose axes lie nearest to HSE06's. An atom's spin is the net spin, in electrons, of all the space that is nearer to it than to any other atom, so a vacancy's is shared among its neighbours. The parts by angular momentum are those within its PAW sphere, which misses much of a diffuse orbital and can take in some of a neighbour's. Places are in Å from the defect's middle. They and the axes are in the Cartesian frame of the primitive cell below. A small v is a vacancy.", "structure_in_HSE06": {"in_words": "One Sb lies 0.34 Å from a 4-fold site of Si, with 1 O at 1.98 Å and 3 N at 1.99 to 2.02 Å.", "atoms_as_element_x_y_z_spin": ["Sb 0.00 0.00 0.00 0.38", "O 1.69 0.31 0.98 0.22", "N -1.33 1.15 0.92 0.06", "N -0.58 -1.73 0.87 0.02", "N -0.88 -0.41 -1.78 0.22"]}, "spin_on_all_atoms_by_element": {"HSE06": {"N": 0.35, "O": 0.25, "Sb": 0.38, "Si": 0.03}, "DD-PBE0": {"N": 0.35, "O": 0.25, "Sb": 0.38, "Si": 0.02}, "r²SCAN": {"N": 0.35, "O": 0.25, "Sb": 0.38, "Si": 0.02}, "PBEsol": {"N": 0.37, "O": 0.24, "Sb": 0.35, "Si": 0.04}}, "isotopes": {"¹²¹Sb": {"I": "5/2", "γ/2π_MHz/T": 10.255, "Q_barn": -0.543, "natural_abundance_percent": 57.21, "tests_on_radicals": {"with s-like spin": {"all_electron_a_in_HSE06_MHz": 2781, "VASP's_error_percent": {"HSE06": 3, "r²SCAN": -2, "PBEsol": 7}}, "with pure p spin": {"all_electron_a_in_HSE06_MHz": -213, "VASP's_error_percent": {"HSE06": 0, "r²SCAN": 128, "PBEsol": -37}}, "VASP's_error_in_b_in_HSE06_percent": 0}}, "¹⁷O": {"I": "5/2", "γ/2π_MHz/T": -5.774, "Q_barn": -0.0256, "natural_abundance_percent": 0.038, "tests_on_radicals": {"with s-like spin": {"all_electron_a_in_HSE06_MHz": -275, "VASP's_error_percent": {"HSE06": 3, "r²SCAN": 15, "PBEsol": 6}}, "with pure p spin": {"all_electron_a_in_HSE06_MHz": -58.8, "VASP's_error_percent": {"HSE06": 5, "r²SCAN": 69, "PBEsol": 19}}, "VASP's_error_in_b_in_HSE06_percent": 2}}, "¹⁴N": {"I": "1", "γ/2π_MHz/T": 3.078, "Q_barn": 0.02044, "natural_abundance_percent": 99.632, "tests_on_radicals": {"with s-like spin": {"all_electron_a_in_HSE06_MHz": 127, "VASP's_error_percent": {"HSE06": 2, "r²SCAN": 13, "PBEsol": 5}}, "with pure p spin": {"all_electron_a_in_HSE06_MHz": 26.2, "VASP's_error_percent": {"HSE06": 6, "r²SCAN": 67, "PBEsol": 22}}, "VASP's_error_in_b_in_HSE06_percent": 3}}, "²⁹Si": {"I": "1/2", "γ/2π_MHz/T": -8.465, "natural_abundance_percent": 4.6832, "tests_on_radicals": {"with s-like spin": {"all_electron_a_in_HSE06_MHz": -416, "VASP's_error_percent": {"HSE06": 1, "r²SCAN": -5, "PBEsol": 2}}, "with pure p spin": {"all_electron_a_in_HSE06_MHz": -145, "VASP's_error_percent": {"HSE06": 3, "r²SCAN": -15, "PBEsol": 8}}, "VASP's_error_in_b_in_HSE06_percent": -1}}}, "about_the_shells": "No symmetry was imposed on the runs. The approximate point group has those of the crystal's operations that keep the nearby atoms within 0.07 Å (0.2 Å in a flexible network, if its bonds match), and the main spins and their couplings within 15%, in HSE06 or on a mesh if one was run. Spins and tensors are averaged over it, since the supercell and its k-point often have less symmetry than the defect. Where they split like nuclei by more than that, the group found is too low. A shell is the nuclei of one element that lie about as far from the defect's middle and whose principal values match within about 5% of the largest, by symmetry or by chance. Its values are their mean, and its place, neighbours and axis are those of one of them. Only the defect's own atoms, those with the most spin and the most strongly coupled are given, and none that lies nearly as close to the defect's image in the next cell. The values are for one frozen structure, whose spin can be gathered on fewer atoms than ESR finds. A real centre that hops or tunnels between like distortions shows their average, and one on another of the host's sites may differ.", "approximate_point_group": "C1", "shells": [{"nucleus": "¹²¹Sb", "count": 1, "role": "the defect's own and the one with the most spin in HSE06", "place_Å": "0.00 0.00 0.00", "neighbours": "1 O at 1.98 Å and 3 N at 1.99 to 2.02 Å", "spin_on_each_atom": {"HSE06": 0.38, "DD-PBE0": 0.384, "r²SCAN": 0.375, "PBEsol": 0.351}, "spin_in_its_sphere_in_HSE06": {"s": 0.195, "p": 0.074, "d": 0.025, "f": 0.018}, "isotropic_a_MHz": {"HSE06": 8947, "DD-PBE0": 8996, "r²SCAN": 8964, "PBEsol": 8605}, "axial_b_MHz": {"HSE06": 153, "DD-PBE0": 160, "r²SCAN": 145, "PBEsol": 118}, "principal_values_in_HSE06_MHz": [9253, 8840, 8750], "axis_of_b_in_HSE06": "0.70 0.41 -0.58", "quadrupole_coupling_eQVzz/h_MHz": {"HSE06": 178, "DD-PBE0": 186, "r²SCAN": 173, "PBEsol": 141}, "η_in_HSE06": 0.88}, {"nucleus": "¹⁷O", "count": 1, "place_Å": "1.69 0.31 0.98", "from_the_nearest_atom_with_the_most_spin_Å": 1.98, "neighbours": "1 Si at 1.64 Å and 1 Sb at 1.98 Å", "spin_on_each_atom": {"HSE06": 0.222, "DD-PBE0": 0.224, "r²SCAN": 0.22, "PBEsol": 0.216}, "spin_in_its_sphere_in_HSE06": {"s": 0.014, "p": 0.183}, "isotropic_a_MHz": {"HSE06": -115, "DD-PBE0": -119, "r²SCAN": -121, "PBEsol": -99.8}, "core's_part_of_a_in_HSE06_MHz": 30.5, "axial_b_MHz": {"HSE06": -37.8, "DD-PBE0": -38.3, "r²SCAN": -37.3, "PBEsol": -35.2}, "principal_values_in_HSE06_MHz": [-191, -77.7, -76.7], "axis_of_b_in_HSE06": "0.67 0.10 0.74", "quadrupole_coupling_eQVzz/h_MHz": {"HSE06": 4.39, "DD-PBE0": 4.42, "r²SCAN": 4.17, "PBEsol": 4.09}, "η_in_HSE06": 0.79}, {"nucleus": "¹⁴N", "count": 1, "place_Å": "-0.88 -0.41 -1.78", "from_the_nearest_atom_with_the_most_spin_Å": 2.02, "neighbours": "2 Si at 1.69 Å and 1 Sb at 2.02 Å", "spin_on_each_atom": {"HSE06": 0.22, "DD-PBE0": 0.222, "r²SCAN": 0.223, "PBEsol": 0.215}, "spin_in_its_sphere_in_HSE06": {"s": 0.02, "p": 0.151}, "isotropic_a_MHz": {"HSE06": 52.6, "DD-PBE0": 54.1, "r²SCAN": 57.3, "PBEsol": 47.0}, "core's_part_of_a_in_HSE06_MHz": -11.0, "axial_b_MHz": {"HSE06": 11.7, "DD-PBE0": 11.8, "r²SCAN": 11.9, "PBEsol": 11.0}, "principal_values_in_HSE06_MHz": [76.1, 41.0, 40.8], "axis_of_b_in_HSE06": "0.68 0.33 0.66", "quadrupole_coupling_eQVzz/h_MHz": {"HSE06": -2.33, "DD-PBE0": -2.35, "r²SCAN": -2.2, "PBEsol": -2.15}, "η_in_HSE06": 0.54}, {"nucleus": "¹⁴N", "count": 1, "place_Å": "-1.33 1.15 0.92", "from_the_nearest_atom_with_the_most_spin_Å": 1.99, "neighbours": "2 Si at 1.71 to 1.72 Å and 1 Sb at 1.99 Å", "spin_on_each_atom": {"HSE06": 0.058, "DD-PBE0": 0.057, "r²SCAN": 0.058, "PBEsol": 0.063}, "spin_in_its_sphere_in_HSE06": {"s": 0.007, "p": 0.038}, "isotropic_a_MHz": {"HSE06": 19.3, "DD-PBE0": 19.2, "r²SCAN": 20.7, "PBEsol": 20.1}, "core's_part_of_a_in_HSE06_MHz": -2.64, "axial_b_MHz": {"HSE06": 3.18, "DD-PBE0": 3.16, "r²SCAN": 3.23, "PBEsol": 3.26}, "principal_values_in_HSE06_MHz": [25.6, 16.2, 16.0], "axis_of_b_in_HSE06": "0.88 -0.25 -0.40", "quadrupole_coupling_eQVzz/h_MHz": {"HSE06": -2.62, "DD-PBE0": -2.65, "r²SCAN": -2.51, "PBEsol": -2.45}, "η_in_HSE06": 0.61}, {"nucleus": "²⁹Si", "count": 1, "place_Å": "3.08 -0.14 0.24", "from_the_nearest_atom_with_the_most_spin_Å": 3.09, "neighbours": "1 O at 1.64 Å and 3 N at 1.71 to 1.73 Å", "spin_on_each_atom": {"HSE06": 0.001, "DD-PBE0": 0.0, "r²SCAN": 0.0, "PBEsol": 0.003}, "spin_in_its_sphere_in_HSE06": {"s": -0.001, "p": -0.001, "d": 0.001}, "isotropic_a_MHz": {"HSE06": 10.1, "DD-PBE0": 10.5, "r²SCAN": 9.47, "PBEsol": 8.58}, "axial_b_MHz": {"HSE06": -0.91, "DD-PBE0": -0.9, "r²SCAN": -0.89, "PBEsol": -0.98}, "principal_values_in_HSE06_MHz": [11.2, 10.8, 8.26], "axis_of_b_in_HSE06": "-0.40 0.10 0.91"}, {"nucleus": "²⁹Si", "count": 1, "place_Å": "-0.32 -1.88 -2.41", "from_the_nearest_atom_with_the_most_spin_Å": 3.07, "neighbours": "1 O at 1.63 Å and 3 N at 1.69 to 1.72 Å", "spin_on_each_atom": {"HSE06": 0.005, "DD-PBE0": 0.005, "r²SCAN": 0.004, "PBEsol": 0.006}, "spin_in_its_sphere_in_HSE06": {"s": -0.001, "d": 0.003}, "isotropic_a_MHz": {"HSE06": 8.31, "DD-PBE0": 8.83, "r²SCAN": 8.78, "PBEsol": 6.53}, "axial_b_MHz": {"HSE06": -0.81, "DD-PBE0": -0.81, "r²SCAN": -0.83, "PBEsol": -0.84}, "principal_values_in_HSE06_MHz": [9.48, 8.76, 6.68], "axis_of_b_in_HSE06": "0.92 -0.34 0.19"}, {"nucleus": "¹⁴N", "count": 1, "place_Å": "-0.58 -1.73 0.87", "from_the_nearest_atom_with_the_most_spin_Å": 2.02, "neighbours": "2 Si at 1.71 to 1.72 Å and 1 Sb at 2.02 Å", "spin_on_each_atom": {"HSE06": 0.017, "DD-PBE0": 0.016, "r²SCAN": 0.016, "PBEsol": 0.023}, "spin_in_its_sphere_in_HSE06": {"s": 0.002, "p": 0.01}, "isotropic_a_MHz": {"HSE06": 7.31, "DD-PBE0": 6.94, "r²SCAN": 7.6, "PBEsol": 9.38}, "core's_part_of_a_in_HSE06_MHz": -0.63, "axial_b_MHz": {"HSE06": 1.04, "DD-PBE0": 1.01, "r²SCAN": 1.06, "PBEsol": 1.23}, "principal_values_in_HSE06_MHz": [9.39, 6.36, 6.17], "axis_of_b_in_HSE06": "0.67 0.55 -0.50", "quadrupole_coupling_eQVzz/h_MHz": {"HSE06": -2.85, "DD-PBE0": -2.87, "r²SCAN": -2.72, "PBEsol": -2.66}, "η_in_HSE06": 0.52}, {"nucleus": "²⁹Si", "count": 1, "place_Å": "-1.66 0.95 -2.40", "from_the_nearest_atom_with_the_most_spin_Å": 3.07, "neighbours": "1 O at 1.60 Å and 3 N at 1.69 to 1.75 Å", "spin_on_each_atom": {"HSE06": 0.009, "DD-PBE0": 0.009, "r²SCAN": 0.009, "PBEsol": 0.011}, "spin_in_its_sphere_in_HSE06": {"s": -0.001, "p": 0.002, "d": 0.004}, "isotropic_a_MHz": {"HSE06": 6.99, "DD-PBE0": 7.57, "r²SCAN": 7.1, "PBEsol": 4.95}, "axial_b_MHz": {"HSE06": -1.36, "DD-PBE0": -1.34, "r²SCAN": -1.38, "PBEsol": -1.44}, "principal_values_in_HSE06_MHz": [8.78, 7.91, 4.27], "axis_of_b_in_HSE06": "0.34 0.86 0.37"}], "agreement_between_methods": {"about": "Each is against HSE06. The overlap is 1 − Σ|s − s′|/Σ(|s| + |s′|) over all atoms, and is 1 where their spins are the same. The counts and the mean are over the shells above that have a principal value of 5 MHz or more in HSE06, and the mean is of the changes' sizes, in the principal value whose axis lies nearest to that of HSE06's largest.", "DD-PBE0": {"overlap_of_the_atoms'_spins": 0.99, "shells_with_the_same_sign_of_a": "8 of 8", "same_strongest_shell": true, "mean_change_in_the_largest_principal_value_percent": 3}, "r²SCAN": {"overlap_of_the_atoms'_spins": 0.99, "shells_with_the_same_sign_of_a": "8 of 8", "same_strongest_shell": true, "mean_change_in_the_largest_principal_value_percent": 4}, "PBEsol": {"overlap_of_the_atoms'_spins": 0.96, "shells_with_the_same_sign_of_a": "8 of 8", "same_strongest_shell": true, "mean_change_in_the_largest_principal_value_percent": 13}}, "host_crystal": {"space_group": "Cmc2_1", "primitive_cell_Å": ["0.0000 0.0000 4.8559", "4.4423 2.7505 0.0000", "-4.4423 2.7505 0.0000"], "supercell_matrix": [[-2, 2, 1], [-2, -2, -1], [0, -2, 1]], "nearest_image_Å": 13.5}, "run_times": ["a rough start in PBEsol or PBEsol+U, an HSE06 relaxation, and the couplings in HSE06 and then in the three other methods, in VASP (160 atoms): 6,564 s on 16 vCPUs (AMD EPYC)."]}